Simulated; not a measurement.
{"formula": "LaAu2", "space_group": "P6/mmm", "property": "relaxed structure and formation energy", "method": {"name": "r²SCAN", "program": "our DFT code", "known_error": "On alloys and other crystals with few anions or none in our tests, it missed measured formation enthalpies by 0.05 eV per atom and volumes by 1.5% on average. Its competing phases and elements may have used any of our builds. Put on one zero, their energies agreed within 0.13 meV per atom in nine of ten, but about one magnetic run in fifty ended in another state."}, "notes": ["A learned potential took the relaxation's first steps, and DFT finished it. No distortion of lower symmetry was looked for, except any that an order of spins or orbitals brings, so the crystal may be unstable against one.", "The values with spin–orbit coupling rest on a further run, with no atom moved. All the others leave it out. In our tests on six compounds, our DFT code and VASP differed by 0.01 eV per atom on average in the coupling's effect on the formation energy.", "The hull is built from a list of measured and predicted phases of these elements, in the same method. Most of those were relaxed by a learned potential and then loosely by DFT, which in a few left the potential's cell as it was.", "In our tests the cohesive energies of 22 transition metals missed by 0.4 eV per atom on average, and a compound carries its elements' errors in proportion.", "The states at the Fermi level are averaged over about 0.1 eV.", "The formation energy is relative to double hcp La and fcc Au."], "values": {"formation_energy_eV_per_atom": -0.885, "energy_above_hull_meV_per_atom": 0, "cohesive_energy_eV_per_atom": 4.48, "band_gap_eV": 0.0, "states_at_fermi_level_per_eV_per_atom": 0.72, "unenhanced_sommerfeld_coefficient_mJ_per_K2_per_mol_of_atoms": 1.7, "density_g_per_cm3": 12.13, "volume_Å3_per_atom": 24.31, "magnetic_order": "none", "formation_energy_with_spin_orbit_eV_per_atom": -0.901, "band_gap_with_spin_orbit_eV": 0.0, "states_at_fermi_level_with_spin_orbit_per_eV_per_atom": 0.67, "dimensions_of_bonding": 3, "is_polar": false, "nearest_neighbours_Å": {"Au–Au": 2.75, "La–Au": 3.32}, "neighbours": {"La": "12 Au at 3.32 Å and 2 La at 3.72 Å", "Au": "3 Au at 2.75 Å and 6 La at 3.32 Å"}, "lowest_mixture_of_other_formulas": [{"formula": "La2Au3", "space_group": "Cmcm", "share_of_atoms": 0.556, "formation_energy_eV_per_atom": -0.885, "structure_is_from": "Alexandria"}, {"formula": "LaAu3", "space_group": "P2_1/m", "share_of_atoms": 0.444, "formation_energy_eV_per_atom": -0.774, "structure_is_from": "our own calculations"}], "energy_above_that_mixture_meV_per_atom": -49}, "structure": {"cell": {"a": 4.757, "c": 3.721}, "sites": [["La", "1a", 0, 0, 0], ["Au", "2d", "1/3", "2/3", 0.5]], "relaxed_in": "r²SCAN", "before_relaxation": {"source": "a calculated one from the Alexandria database", "space_group": "P6/mmm", "cell": {"a": 4.818, "c": 3.66}, "sites": [["La", "1a", 0, 0, 0], ["Au", "2d", "1/3", "2/3", 0.5]]}}, "notes_on_the_results": {"notes": ["Another structure of this formula, one from the Materials Project in space group Imma, lies 2 meV per atom above the crystal, which counts as a tie, and has nearly the same volume.", "The relaxed crystal is itself among the listed phases, one built by analogy with a form of LaCu₂.", "No lower state came from starting with parallel or opposed spins."]}, "run_times": {"relaxation_and_ground_state": ["The learned potential PET-MAD, first guess at the structure, which DFT may not use (3 atoms): 12 s on 4 vCPUs (Intel Xeon).", "Our DFT code, r²SCAN single point, 12 runs: from 3 s (3 atoms, 768 k-points, light settings) to 15 s (6 atoms, 384 k-points, spin-polarised, light settings) on 4 vCPUs (AMD EPYC), summing to 1.7 min.", "Our DFT code, r²SCAN relaxation (3 atoms, 640 k-points, 5 steps): 7 s on 4 vCPUs (AMD EPYC).", "Our DFT code, r²SCAN relaxation (3 atoms, 3,528 k-points, 6 steps): 11 s on 16 vCPUs (AMD EPYC).", "Our DFT code, r²SCAN single point with band energies (3 atoms, 704 k-points, bands at 248 k-points): 6 s on 4 vCPUs (AMD EPYC).", "Our DFT code, r²SCAN single point with density of states (3 atoms, 2,304 k-points): 9 s on 4 vCPUs (AMD EPYC).", "Our DFT code, r²SCAN+SOC single point with density of states (3 atoms, 2,304 k-points): 12 s on 16 vCPUs (AMD EPYC).", "Together these used 15 vCPU-minutes."]}}